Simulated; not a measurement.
{"formula": "Na6MgS4", "space_group": "P6_3mc", "property": "doping limits", "method": {"name": "r²SCAN supercells of the charged native defects, at one k-point, corrected for their size, and set against HSE06's band edges", "program": "VASP 6.6.1, with our DFT code for the band edges and the permittivity, and pydefect 0.10.1 for the correction", "known_error": "Where two crystals' limits differed by 0.75 eV or more, the one with the lower value had reached the higher measured carrier density in 26 of 26 p-type pairs, mostly against three oxides, and 36 of 47 n-type ones, and in wide gaps the limits can be too hopeful by 0.7 eV or more."}, "notes": ["The limits are from vacancies of Na, Mg and S; interstitial Na, Mg and S; the antisites S on Na, S on Mg, Na on S, Mg on S, Mg on Na and Na on Mg. Net charges are in brackets, with any spin. With its electrons paired, each is taken at its usual charges, or, if it has none, at growing charges of both signs, up to one that is too great for it, and beyond 4 only as far as its ions' full charges lead. Unpaired electrons are tried where one of those states has a level for them. A listed state needn't be the defect's stable one anywhere in the gap, and at a high charge may include carriers that the host traps beside it. The supercell has 66 atoms, and its images lie 11.4 Å apart. There, at one mean-value k-point, away from Γ, VASP relaxed 100 defect structures with PBEsol, and then, with r²SCAN, each defect's best at each charge that it held. A relaxation stops, often at its first step in the second functional, once it is predicted to gain under 4 meV more in the first or 8 meV in the second, and that gain is counted. One that runs out of steps may have up to 50 meV left. The size correction (after Kumagai and Oba) uses a static permittivity of 7.9.", "A limit is the Fermi level at which the first of these native defects costs nothing, and says nothing of whether a dopant dissolves or is shallow.", "The remaining notes are on the crystal's structure and ground state.", "The gap in r²SCAN is typically 20 to 30% too narrow, by our tests."], "structure": {"cell": {"a": 9.001, "c": 6.933}, "sites": [["Na", "6c", 0.146, 0.854, 0], ["Na", "6c", 0.467, 0.533, 0.3301], ["Mg", "2b", "1/3", "2/3", 0.713], ["S", "2b", "1/3", "2/3", 0.0632], ["S", "6c", 0.1856, 0.8144, 0.6041]], "relaxed_in": "r²SCAN", "starting_structure": "a guess, made by putting other elements into another crystal's structure, and relaxing or resizing it with learned potentials"}, "values": {"host_band_gap_eV": 3.56, "p_type_limit_above_valence_band_eV": 0.76, "n_type_limit_below_conduction_band_eV": -0.16, "growth_for_these_limits": "the best for each doping"}, "ground_state": {"method": "r²SCAN", "program": "our DFT code", "energy_above_hull_meV_per_atom": 0, "magnetic_order": "none"}, "notes_on_the_results": {"notes": ["Aligned by the mean electrostatic potential, HSE06's valence-band top lies 0.42 eV below r²SCAN's, and its conduction-band bottom 0.04 eV below r²SCAN's, whose gap is 3.18 eV with the supercell's settings. The chemical potentials are bounded by the crystal's competing phases, calculated in our DFT code with r²SCAN at 0 K. Any lower form of its own formula is ignored.", "p-type limit: 0.76 eV, counted from the valence-band top into the gap. With the Fermi level there, Mg on Na (+) costs nothing. This is in the growth that favours p-type doping most, with chemical potentials, counted from the elements at 0 K, of −1.81 eV for Na, −3.26 eV for Mg and −0.21 eV for S, in equilibrium with solid Na₂S₂ from the Materials Project and solid Na₂S from the Materials Project.", "In that growth, with the Fermi level at the valence-band top, the formation energies, in the order in which the donors would pin it, are −0.76 eV for Mg on Na (+), −0.65 eV for interstitial Na (+), −1.05 eV for interstitial Mg (2+), −0.07 eV for the S vacancy (2+), −0.02 eV for Na on S (3+), 0.38 eV for S on Na (3+), 0.29 eV for S on Na (2+, spin 1/2), 0.42 eV for S on Mg (2+), 0.72 eV for S on Mg (3+, spin 1/2), 1.08 eV for S on Mg (4+), 0.44 eV for S on Na (+), 2.39 eV for Mg on S (4+), 1.56 eV for Na on S (2+, spin 1/2), 2.50 eV for Mg on S (3+, spin 1/2), 1.04 eV for S on Mg (+, spin 1/2), 3.51 eV for Mg on S (2+), 1.81 eV for the S vacancy (+, spin 1/2) and 3.83 eV for Na on S (+). Where a defect costs more at a greater charge, by these energies it never takes that charge with the Fermi level in the gap. For a lower form of Mg on S (2+), a lower form of Mg on S (4+) and a lower form of Mg on S (3+, spin 1/2) there is only a rough estimate from PBEsol, by which each would pin the Fermi level later. Mg on Na (+) has 4 S at 2.51 to 2.56 Å and 2 Na at 3.22 to 3.26 Å, where Na had 4 S at 2.74 to 2.95 Å and 2 Na at 3.24 Å, and lies 0.3 Å off the site.", "n-type limit: −0.16 eV, counted from the conduction-band bottom into the gap, and so inside the band. Only with the Fermi level there would the Na vacancy (−) cost nothing. In a gap this wide, the error in that edge leaves it open whether n-type doping is hindered. This is in the growth that favours n-type doping most, with chemical potentials, counted from the elements at 0 K, of −0.18 eV for Na, 0.00 eV for Mg and −3.47 eV for S, in equilibrium with elemental Mg and solid Na₂S from the Materials Project.", "In that growth, with the Fermi level at the conduction-band bottom, the formation energies, in the order in which the acceptors would pin it, are 0.16 eV for the Na vacancy (−), 0.45 eV for Na on Mg (−), 1.19 eV for the Mg vacancy (2−), 1.98 eV for interstitial S (2−), 4.25 eV for S on Mg (4−), 3.48 eV for S on Na (3−), 4.64 eV for S on Mg (3−, spin 1/2), 4.74 eV for Mg on S (3−, spin 1/2), 1.60 eV for the S vacancy (−, spin 1/2), 6.50 eV for Mg on S (4−), 3.48 eV for Mg on S (2−, spin 1), 3.96 eV for S on Na (2−, spin 1/2), 4.73 eV for S on Mg (2−), 2.97 eV for interstitial S (−, spin 1/2), 3.01 eV for Mg on S (−, spin 3/2), 3.08 eV for Na on S (−), 3.35 eV for the Mg vacancy (−, spin 1/2), 4.04 eV for S on Na (−) and 6.71 eV for S on Mg (−, spin 1/2). Where a defect costs more at a greater charge, by these energies it never takes that charge with the Fermi level in the gap. For a lower form of S on Na (3−) and a lower form of S on Mg (4−) there is only a rough estimate from PBEsol, by which each would pin the Fermi level later. Around the Na vacancy (−), its 5 nearest S (at first 2.79 to 3.21 Å away) move about 0.15 Å outwards, its 2 nearest Mg (at first 3.22 to 3.37 Å away) move about 0.05 Å inwards, and its 2 nearest Na (at first 3.24 Å away) move about 0.25 Å inwards.", "HSE06 often falls short in a gap this wide. DD-RSH-CAM, a hybrid whose exact exchange follows the crystal's screening in r²SCAN, puts the band edges 4.9 eV apart, by our DFT code and without spin–orbit coupling. With its edges in place of HSE06's, the same defects would give a p-type limit of 1.62 eV and an n-type limit of 0.27 eV. In our tests on four oxides and nitrides, published n-type limits lay within about 0.2 eV of DD-RSH-CAM's, and three p-type ones between the two hybrids'.", "The S vacancy (2−), Na on S (3−) and Na on S (2−) are left out, since each doesn't hold that charge here, and gives electrons to the conduction band or to distant atoms."]}, "run_times": {"this_property": ["Our DFT code, r²SCAN single point (22 atoms, 36 k-points): 21 s on 4 vCPUs (Intel Xeon).", "Our DFT code, HSE06 single point (22 atoms, 12 k-points): 41 s on 16 vCPUs (Intel Xeon).", "Our DFT code, r²SCAN single point with band energies (22 atoms, 80 k-points, bands at 4 k-points): 26 s on 4 vCPUs (Intel Xeon).", "Our DFT code, r²SCAN DFPT Γ-point phonons, permittivity and Born charges with their ground state (22 atoms, 36 k-points, further k-points of its own for the field's response): 86 s on 16 vCPUs (Intel Xeon).", "pydefect, finite-size charge corrections, 139 runs: 2 to 7 s each on 4 vCPUs, summing to 5.8 min.", "Our DFT code, r²SCAN DFPT permittivity and Born charges with their ground state (22 atoms, 36 k-points, further k-points of its own for the field's response): 34 s on 16 vCPUs (Intel Xeon).", "Our DFT code, RPA@r²SCAN dielectric matrix at one q-point with its ground state (22 atoms, 2 k-points, 2,029 empty bands, 150 eV screening cutoff): 2.2 min on 16 vCPUs (Intel Xeon).", "Our DFT code, DD-RSH-CAM single point (22 atoms, 12 k-points): 49 s on 16 vCPUs (Intel Xeon).", "Its runs, timed or not, include those on the perfect crystal, and any on an element, but not those behind its hull of competing phases."]}}